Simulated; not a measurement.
{"formula": "ZnGeP2", "space_group": "I-42d", "property": "vacancy", "of": {"defect": "Ge vacancy", "ends_as": "P on Ge's site beside a vacancy of P", "charge": 0}, "method": {"name": "r²SCAN supercell, relaxed in a fixed cell", "program": "dft", "known_error": "In 25 pure metals the vacancy's energy was 0.3 eV from the measured one on average and up to 1.1 eV off, and five vacancies other than O's in compounds with a gap were 0.2 to 1.1 eV too low; no alloy or metallic compound was checked, and of magnetic compounds only two oxides, whose O vacancies were 0.3 and 0.9 eV too high."}, "notes": ["Those differ slightly, which adds to the error of any difference between the runs, and can by itself fail a check.", "It is in a supercell of 64 atoms that repeats every 10.9 Å.", "In the compound the chemical potential of Ge is at most its element's, and wherever it is lower, the vacancy costs less by as much.", "Only the neutral defect was calculated, though in a crystal with a gap a charged one may cost less.", "The remaining notes are on the crystal's structure and ground state.", "The gap in r²SCAN is typically 20 to 30% too narrow, by our tests."], "caution": "Some of these results are doubtful; see the notes after them.", "values": {"formation_energy_with_its_atom_put_in_its_element_eV": 2.16, "element_as": "Ge (space group Fd-3m)", "change_of_net_moment_muB": 0.0}, "structure": {"cell": {"a": 5.446, "c": 10.73}, "sites": [["Zn", "4a", 0, 0, 0], ["Ge", "4b", 0, 0, 0.5], ["P", "8d", 0.2542, 0.25, 0.125]], "relaxed_in": "r²SCAN", "starting_structure": "a measured one from the Crystallography Open Database"}, "ground_state": {"method": "r²SCAN", "program": "dft", "energy_above_hull_meV_per_atom": 0, "magnetic_order": "none"}, "notes_on_the_results": {"notes": ["With no atom moved, it would take 4.77 eV in a run without spin, and perhaps far less with spin.", "Relaxing moves the nearest atoms: 4 P by 0.05 to 2.23 Å inwards. One P atom moves into the empty site and leaves its own, so the defect is an antisite beside a vacancy of P. The distances that shorten by 0.4 Å or more, to under 3.6 Å, are 3 P–P from 3.81 to 2.24 Å.", "The crystal's gap in r²SCAN is 1.43 eV, and the vacancy leaves no level deep in it, and no free electrons or holes.", "A learned potential (PET-OMat) gave DFT its first guess. It also pushed the atoms around this vacancy to look for other minima, and the lowest that it reached in that way led DFT to the form that counts. Such a search can miss a still lower one. Four further starting structures for DFT had a new bond or two between the vacancy's anions. Those gave no clearly lower form. Also relaxed: the same site from a starting structure with bonded anions, 2.02 eV higher (its largest move is P's 0.75 Å and its shortest new contact is P–P at 2.32 Å); the same site from a starting structure with bonded anions, 2.07 eV higher (its largest move is P's 0.76 Å and its shortest new contact is P–P at 2.31 Å); the same site from the undistorted crystal, 2.26 eV higher (its largest move is P's 0.13 Å).", "The remaining notes are on the crystal's structure and ground state.", "Learned potentials relaxed some other structures of this formula and put them higher, and DFT didn't calculate them, so one may still be lower."]}, "run_times": {"this_property": ["The learned potential PET-OMat, relaxations of a supercell with a vacancy (63 atoms, 1 defect position): 29 s on 16 vCPUs (Intel Xeon).", "r²SCAN relaxation in a fixed cell, 12 runs (9 k-points): from 28 s (63 atoms, 6 steps) to 2.7 min (63 atoms, spin-polarised, 8 steps) on 16 vCPUs (AMD EPYC), summing to 12 min.", "r²SCAN single point, 16 runs (63 atoms): from 14 s (9 k-points) to 63 s (9 k-points, spin-polarised) on 16 vCPUs (AMD EPYC), summing to 12 min.", "r²SCAN single point, 2 runs (8 atoms): 10 s (72 k-points) and 12 s (128 k-points) on 4 vCPUs (AMD EPYC).", "r²SCAN single point, 6 runs (63 atoms, 9 k-points, spin-polarised): 1.9 to 20 min each on 16 vCPUs (AMD EPYC), summing to 35 min.", "Together these used 16 vCPU-hours.", "Its runs, timed or not, include those on the perfect crystal, but not any shared ones behind its element's energy."]}}